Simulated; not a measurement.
{"formula": "CaFeSi2", "space_group": "P2_1/m", "property": "magnetic moments under pressure", "method": {"name": "r²SCAN, from cells of slightly less and more volume with the shape and atoms relaxed, at 0 K", "program": "dft", "known_error": "In our tests of r²SCAN on three strongly magnetic metals, the net moment's fall with pressure was within 12% of the measured one in two of them, but three times too small in YFe₂, and in 29 crystals whose d ln m/d ln V was 1 or more, another meta-GGA found no magnetic order in half, and typically differed by a factor of two in the rest."}, "notes": ["The remaining notes are on the crystal's structure and ground state.", "r²SCAN puts the magnetic metals Cr, Fe and Co too low in energy beside many of their compounds, so one that has been made can seem unstable, most of all where that element is among its competing phases.", "r²SCAN can give a metal moments that are too large, or that the real one lacks, and can choose the wrong order."], "values": {"log_moment_slope_with_log_volume": 2.25, "hydrostatic_bulk_modulus_GPa": 86.1}, "structure": {"cell": {"a": 4.464, "b": 3.803, "c": 8.22, "beta": 100.35}, "sites": [["Ca", "2e", 0.0717, 0.25, 0.1959], ["Fe", "2e", 0.3856, 0.25, 0.6135], ["Si", "2e", 0.4692, 0.25, 0.9096], ["Si", "2e", 0.8446, 0.25, 0.5243]], "relaxed_in": "r²SCAN", "starting_structure": "a calculated one from the Alexandria database"}, "ground_state": {"method": "r²SCAN", "program": "dft", "energy_above_hull_meV_per_atom": 41, "magnetic_order": "antiferromagnetic"}, "notes_on_the_results": {"notes": ["With 2% less and more volume (steps of 0.02 in ln V), and the shape and atoms relaxed, in the same magnetic order, the pressure changes by +1.80 and −1.65 GPa, which is a bulk modulus of 86.1 GPa. Each 1% of volume changes a by 0.30%, b by 0.29% and c by 0.40%, and the angles too.", "The integral of the spin density's size, which is 0.60 μB per atom, changes by −4.65% when squeezed and by +4.35% when stretched, so d ln m/d ln V is 2.25."]}, "run_times": {"this_property": ["r²SCAN relaxation in a fixed cell, 7 runs (16 atoms, 330 k-points, spin-polarised): from 31 s (4 steps) to 94 s (3 steps) on 16 vCPUs, summing to 6.8 min."]}}